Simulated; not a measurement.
{"material": "amorphous Ti₆₃La₃₇ oxide", "nominal_atomic_percent": {"La": 13.14, "O": 64.48, "Ti": 22.38}, "how_its_cells_were_made": "The learned potential PET-MAD-S 1.6 cooled 6 melts of about 101 atoms (starting temperature 3200 to 3800 K) at 71 to 83 K/ps, with its pressure corrected to DFT's, to 45% of their starting temperature, and then to 300 K in a few ps. VASP, in r²SCAN+rVV10 without spin, then relaxed each glass's atoms and volume at 0 K. Springs kept the hot anions from pairing. So fast a quench leaves more disorder than a real glass has, and the composition may really crystallise or unmix.", "cell": "Number 5 of 6. One cell's values scatter about the glass's.", "atoms_in_the_cell": {"La": 14, "O": 67, "Ti": 23}, "structure": {"method": "A learned potential's quench, last relaxed in r²SCAN+rVV10 by our DFT code.", "cubic_cell_side_angstrom": 11.139, "positions_angstrom": {"La": [[9.35, 6.5, 8.81], [3.85, 6.83, 5.06], [10.93, 1.35, 5.16], [2.87, 10.11, 10.64], [7.19, 4.64, 3.21], [3.88, 6.11, 1.45], [4.61, 2.59, 8.19], [8.8, 2.38, 7.91], [10.05, 2.5, 1.16], [1.5, 4.64, 7.18], [4.65, 1.65, 1.71], [7.04, 0.55, 4.62], [9.63, 10.25, 10.37], [2.7, 10.07, 7.19]], "O": [[6.15, 5.52, 0.88], [4.39, 2.67, 10.57], [2.1, 1.02, 5.97], [5.77, 10.54, 2.67], [0.69, 6.15, 9.31], [6.72, 1.44, 8.64], [2.42, 4.99, 10.7], [0.5, 4.19, 4.71], [9.19, 3.07, 5.45], [8.11, 8.23, 6.23], [1.5, 6.67, 5.6], [8.91, 4.77, 1.68], [3.17, 0.13, 3.15], [6.47, 3.74, 5.66], [9.1, 0.2, 6.35], [6.65, 10.35, 7.03], [1.38, 0.17, 9.06], [5.0, 5.15, 3.72], [0.32, 8.99, 10.67], [2.62, 9.11, 4.98], [0.36, 10.05, 6.27], [3.19, 6.16, 8.05], [2.38, 8.56, 8.93], [0.73, 2.91, 10.73], [7.96, 7.06, 2.88], [9.69, 9.01, 8.26], [10.0, 8.68, 1.76], [7.13, 9.98, 10.02], [2.38, 1.11, 0.69], [3.98, 8.04, 2.94], [5.07, 11.01, 0.16], [10.81, 0.27, 1.18], [0.96, 7.8, 3.18], [5.87, 6.63, 6.47], [9.96, 4.55, 10.21], [8.14, 5.78, 5.3], [10.45, 5.38, 6.9], [5.93, 8.3, 0.78], [4.57, 10.78, 5.2], [9.13, 1.01, 3.3], [6.87, 6.89, 9.03], [4.33, 0.06, 8.6], [8.43, 7.05, 11.11], [0.84, 1.97, 2.98], [0.49, 4.2, 1.68], [3.6, 4.45, 5.98], [8.47, 9.6, 3.93], [4.8, 1.97, 5.83], [9.97, 1.4, 9.74], [4.54, 6.8, 10.17], [1.81, 9.75, 1.56], [2.37, 7.56, 0.31], [5.52, 4.76, 8.12], [4.79, 8.44, 7.63], [8.16, 10.7, 1.21], [10.33, 8.23, 5.19], [10.06, 6.08, 3.85], [2.35, 5.45, 3.29], [0.21, 10.52, 3.61], [6.19, 2.42, 3.28], [0.03, 2.43, 7.5], [3.09, 3.58, 1.55], [2.34, 2.89, 8.84], [8.19, 4.6, 7.89], [5.63, 8.63, 4.8], [11.03, 6.48, 0.87], [3.34, 2.71, 3.85]], "Ti": [[8.73, 7.54, 4.51], [9.23, 6.57, 1.56], [6.52, 6.87, 10.91], [9.43, 10.42, 2.63], [1.36, 0.32, 2.03], [3.45, 1.07, 4.85], [6.45, 10.03, 0.75], [1.74, 3.64, 2.86], [0.64, 8.29, 1.11], [0.38, 4.99, 10.89], [5.02, 6.59, 8.38], [9.85, 4.75, 5.35], [4.37, 9.68, 3.6], [2.4, 6.92, 9.64], [9.66, 9.56, 6.58], [6.25, 8.6, 6.46], [4.67, 3.62, 4.84], [0.83, 9.1, 4.6], [6.14, 10.88, 8.71], [2.69, 3.15, 10.83], [6.85, 5.07, 6.77], [0.66, 1.79, 9.1], [0.83, 6.17, 4.04]]}}, "density": {"method": "The volume that VASP's r²SCAN+rVV10 gave after the learned potential's quench.", "known_error": "It was 4% from the measured density (root mean square) in 45 oxide glasses and dense films.", "g_per_cm3": 4.95}, "thermal_conductivity": {"method": "Calculated by the harmonic theory of Allen and Feldman, in r²SCAN+rVV10 without spin, by our plane-wave PAW DFT code. That relaxed the cell's atoms again at its volume, to 0.003 eV/Å, and found its force constants by perturbation theory, at 500 eV and Γ. They were interpolated to 4×4×4 wavevectors, with the long-ranged forces of the Born charges. A mode's diffusivity sums its couplings to the others by the heat flux, and we gave that sum's delta function a Gaussian's standard deviation of 1 meV, which is four spacings of the lower half of the modes. The modes have Bose–Einstein statistics, and the structure is frozen at every temperature. Anharmonicity, the long free paths of sound waves, any electrons' heat and a film's interfaces are left out.", "known_error": "It usually reads low, and it failed its check on films. For about 55 bulk oxide glasses at room temperature, it gave a median 0.8 of the measured value, and 0.65 to 1.1 for eight in ten. About a quarter of those were measured as diffusivities, which we multiplied by our own heat capacities. For 19 oxide and nitride films the median was 0.8 too, but that range was 0.5 to 1.6, and it predicted the changes between one laboratory's films no better than assuming none. In–Zn and In–Ga–Zn oxides read 0.45 to 0.75, and no oxide of Hf or Zr could be checked. Other temperatures are nearly unchecked, and the cold values can be much lower still, as Si₃N₄'s was at 100 K.", "at_300_k_w_per_m_k": 0.814, "along_x_y_and_z_at_300_k_w_per_m_k": [0.806, 0.868, 0.768], "by_temperature_w_per_m_k": {"100 K": 0.387, "150 K": 0.547, "200 K": 0.666, "250 K": 0.752, "300 K": 0.814, "400 K": 0.892, "500 K": 0.936, "600 K": 0.963}}, "dielectric_response": {"method": "Perturbation theory in r²SCAN+rVV10 by our DFT code, on a shifted 2×2×2 mesh, with the ions' part from the harmonic modes at Γ. One soft mode can dominate that part in a cell.", "known_error": "These weren't themselves checked against measurements. In 356 oxide cells both constants were a median 2% above those of a method in VASP, whose static constant erred by about 25% against measured oxides. That one was 1.6 to 1.8 times too high for five of nine films with much La or Zr, and only 0.4 to 0.6 of the four highest measured constants, those of Nb₂O₅, SrTa₂O₆, LaLuO₃ and a bismuth borate.", "electronic_dielectric_constant": 4.69, "static_dielectric_constant": 26.2, "mean_born_charges_e": {"La": 4.38, "O": -2.52, "Ti": 4.68}}, "run_times": ["r²SCAN+rVV10 relaxation, perturbation theory with a field and Allen–Feldman sums in our DFT code (104 atoms): 675 s on 16 vCPUs (AMD EPYC)."]}